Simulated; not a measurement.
{"formula": "Ba3YbTa2O9", "space_group": "P-3m1", "property": "optical response and colour of a metal", "method": {"name": "r²SCAN", "program": "dft", "known_error": "In our tests on 21 metals, its reflectance near 633 nm missed the measured one by 4 percentage points in the median, but by 19 to 28 in copper, TiN and AuAl₂, and in an earlier test by 38 in VN."}, "notes": ["The spectrum is that of independent particles, without local fields or spin–orbit coupling. The free electrons' damping isn't calculated, but taken as 0.1 eV. The transitions between bands are smeared by 0.1 eV, and their lifetimes, which would smooth peaks and dips, are left out.", "A reflectance is a flat surface's at normal incidence, and the colour is that of its mirror reflection in daylight. They and ε are means over polarisations. The film is free-standing and has that mean ε, and the sunlight is AM1.5G. The sphere is far smaller than the wavelength, and a value for a range is a mean over photon energy. The dip is the lowest clear local minimum from 390 to 750 nm, and its place is only rough.", "Correlation, which makes the electrons of a narrow f band heavier, is left out, so the real plasma energies are probably lower. r²SCAN misplaces the f levels of Yb, so the transitions from or to them are unreliable.", "The remaining notes are on the crystal's structure and ground state.", "r²SCAN binds trivalent Yb too weakly, by about 0.6 eV for each Yb atom beyond its usual error, and divalent YbCl₂ by 0.4, in our tests against measurement."], "caution": "Some of these results are doubtful; see the notes after them.", "values": {"unscreened_plasma_energy_of_free_electrons_eV": null, "polarisation_of_plasmon_and_onset": "none, as they are those of the mean ε", "lowest_plasmon_eV": null, "interband_onset_eV": null, "reflectance_percent": {"450 nm": 12, "550 nm": 7, "633 nm": 13, "650 nm": 14}, "permittivity_at_633_nm": {"ε1": 3.5, "ε2": 2.1}, "dip_in_reflectance": {"wavelength_nm": 550, "reflectance_percent": 7}, "interband_ε2": {"0.5 eV": 8.7, "0.75 eV": 4.5, "1 eV": 3.2, "1.25 eV": 1.8, "1.5 eV": 1.2, "2 eV": 2.0, "3 eV": 0.05, "5 eV": 2.1}, "colour_CIELAB": {"L*": 36, "a*": 12, "b*": -8, "C*": 14}, "sunlight_absorbed_by_an_opaque_piece_percent": 87, "daylight_through_a_10_nm_film_percent": 91, "width_of_hyperbolic_range_eV": 0.0, "absorption_of_a_small_sphere_in_water_um2_per_um3": {"400 to 700 nm": 2.8, "700 to 1350 nm": 5.3}, "mean_interband_ε2_from_800_to_2500_nm": 3.4}, "structure": {"cell": {"a": 5.909, "c": 7.279}, "sites": [["Ba", "1a", 0, 0, 0], ["Ba", "2d", "1/3", "2/3", 0.3326], ["Yb", "1b", 0, 0, 0.5], ["Ta", "2d", "1/3", "2/3", 0.8332], ["O", "3e", 0.5, 0, 0], ["O", "6i", 0.1766, 0.8234, 0.6849]], "relaxed_in": "r²SCAN", "starting_structure": "a calculated one from the Open Quantum Materials Database"}, "ground_state": {"method": "r²SCAN", "program": "dft", "energy_above_hull_meV_per_atom": 0, "magnetic_order": "none"}, "notes_on_the_results": {"notes": ["In this method it is a semimetal, whose few free carriers depend on how the Fermi level is smeared. Their plasma energy comes out about 0.3 eV, which is too rough to count as a value, and the plasmon gets none either.", "Up to 8 eV, the mean ε₂ of the transitions between bands has local peaks of 2.1 at 1.9 eV, 0.52 at 3.6 eV and 5.7 at 6.3 eV. It is already over 1 at 0.3 eV, the lowest energy that is looked at, so no onset is given. But it falls under 1 higher up. Counting only energies below 5 eV, it stays there longest from 2.18 eV, and that stretch ends at 4.56 eV.", "Between 0.5 and 5 eV, a small sphere of it in water absorbs with its most prominent peak at 2.04 eV, where its cross-section for each volume is 8.6 μm² per μm³ and ε is 2.9 + 2.0i for the polarisation that absorbs most. The sphere's plasmon needs ε₁ near −3.5 and a small ε₂.", "From 0.40 eV to 0.58 eV, ε₁ is negative for one polarisation and positive for another. But to count as hyperbolic it has to be larger in size than ε₂ in both, and no such range is 0.05 eV wide. Within that stretch it comes nearest at 0.48 eV, where ε is 2.1 + 8.8i across c and −0.81 + 11i along c.", "The remaining notes are on the crystal's structure and ground state.", "r²SCAN puts ytterbium's filled 4f states too high, which often closes a gap. In that functional the crystal's electrons nearly fill whole bands, so the real one may well be a semiconductor.", "Spin–orbit coupling takes the ground state's density of states at the Fermi level from 0.24 to 1.65 per eV per atom. So large a change may come from a sharp peak, and is then unreliable."]}, "run_times": {"this_property": ["r²SCAN single point with independent-particle optics (15 atoms, 288 k-points, 166 bands, k·p interpolation between the k-points): 65 s on 4 vCPUs (AMD EPYC)."]}}